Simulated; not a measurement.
{"formula": "NbVAs2", "space_group": "Pnma", "property": "electric field gradients and quadrupole couplings", "method": {"name": "r²SCAN", "program": "dft", "known_error": "In our tests on 74 crystals, none a known magnet or with a U, 83 quadrupole couplings lay typically 10% from the measured ones, but small ones can be far off, and in four salts with nearly degenerate d orbitals Fe's Mössbauer splittings were mostly 1.6 to 3 times too large."}, "notes": ["The gradients are for atoms at rest. Vzz is the tensor's principal value of largest size. A coupling is the size of eQVzz/h, for the isotope's tabulated quadrupole moment Q (Stone, IAEA, INDC(NDS)-0833, 2021). A site's number counts its element's sites in the structure's order.", "The gradients are those of the magnetic state, whose order, uneven filling of the orbitals or slight distortion can give a site a gradient or an asymmetry that the structure's symmetry forbids. Where it makes a site's atoms differ, the largest is given. An NQR line leaves out the hyperfine field of that order, which would split it."], "caution": "Some of these results are doubtful; see the notes after them.", "values": {"sites": {"Nb": {"Vzz_1e21_V_per_m2": -2.48, "asymmetry": 0.39, "isotope": "93Nb", "quadrupole_coupling_size_MHz": 19.2, "highest_NQR_line_MHz": 3.16}, "V": {"Vzz_1e21_V_per_m2": -2.33, "asymmetry": 0.14, "isotope": "51V", "quadrupole_coupling_size_MHz": 2.92, "highest_NQR_line_MHz": 0.625}, "As1": {"Vzz_1e21_V_per_m2": 3.59, "asymmetry": 0.21, "Vzz_axis": "at 81° to its shortest bond (to V)", "isotope": "75As", "quadrupole_coupling_size_MHz": 27.0, "highest_NQR_line_MHz": 13.6}, "As2": {"Vzz_1e21_V_per_m2": -8.98, "asymmetry": 0.85, "Vzz_axis": "at 15° to its shortest bond (to V)", "isotope": "75As", "quadrupole_coupling_size_MHz": 67.5, "highest_NQR_line_MHz": 37.6}}}, "structure": {"cell": {"a": 5.974, "b": 3.432, "c": 12.975}, "sites": [["Nb", "4c", -0.0034, 0.25, 0.1661], ["V", "4c", 0.0084, 0.25, 0.4136], ["As", "4c", 0.1691, 0.25, 0.6994], ["As", "4c", 0.1919, 0.25, 0.9658]], "relaxed_in": "r²SCAN", "starting_structure": "a calculated one from the Open Quantum Materials Database"}, "ground_state": {"method": "r²SCAN", "program": "dft", "energy_above_hull_meV_per_atom": 83, "magnetic_order": "antiferromagnetic"}, "notes_on_the_results": {"notes": ["By Löwdin's projections, As1's p orbital along the axis of Vzz holds 1.20 electrons, and the two across it 1.25 each on average; As2's p orbital along the axis of Vzz holds 1.30 electrons, and the two across it 1.19 each on average. These counts move charge from anions to cations, so they compare only between sites with like neighbours, and to about 0.03 electron. In our tests an imbalance of under 0.2 electron followed the gradient poorly.", "At Nb and V, a coarser mesh of k-points may change the gradient by up to a quarter, or by 0.04 × 10²¹ V/m² where it is small.", "Where the asymmetry is near 1, Vzz's sign and axis say little.", "The remaining notes are on the crystal's structure and ground state.", "Only some starts reach its moments, and DFT often gives such a metal moments that the real one lacks, so this one's may not be real.", "The ground state's bands, in r²SCAN, touch or overlap only slightly, and that functional can close a real gap."]}, "run_times": {"this_property": ["r²SCAN single point with electric field gradients, 2 runs (16 atoms, spin-polarised): 2.9 min (330 k-points) and 5.2 min (720 k-points) on 16 vCPUs (Intel Xeon).", "r²SCAN single point (16 atoms, 330 k-points, spin-polarised): 3.3 min on 16 vCPUs (Intel Xeon).", "Together these used 3.0 vCPU-hours."]}}